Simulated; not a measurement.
{"formula": "Sr3Cu3(PO4)4", "space_group": "P2_1/c", "property": "orbital make-up of the electronic states", "method": {"name": "r²SCAN+U (U = 3 eV on Cu), with Löwdin's projections of the states", "program": "our DFT code", "known_error": "In our tests on eleven compounds of Cr to Ni, VASP's U, which acts on other orbitals than our DFT code's, gave the d states 1 to 9 points more of the valence edge, in one made the lowest empty state another band's, and moved the d states' centre up by up to 0.4 eV and the anion's p down by up to 0.6 in the five where those were compared, while another choice of orbitals often changes a share by 10 to 60% of itself."}, "notes": ["Our DFT code projects the states on free atoms' orbitals, made orthogonal by Löwdin's method, and our own script averages over energy, so counts and shares are approximate.", "A shell's centre is the mean energy of the middle 80% of its filled states, over all its element's atoms, and its marks are the means around their 10% and 90% points. Its count includes its share of the bonds, so a formally empty shell has one too.", "What a shell has below the lowest energy that is counted, as in the 2s bands of N, O and F, is left out, so its count can be short.", "Energies are from the valence-band top, and states are counted down to −12 eV. A shell may have gaps between its marks, so its centre is a mean and needn't be a level. Weight in a distant band can pull a mark far out, and the centre too.", "The U lowers the filled states of the shell that it acts on and raises the empty ones, so these figures depend on its size.", "The shares of the highest filled and the lowest empty state are means over any states that are degenerate with them. Those within 0.3 eV can differ, since a flatter band nearby can outweigh that state.", "The rest of the states lies in shells that aren't named, such as most elements' outer s, or in no orbital, as between the atoms. Most metals' empty p shells aren't projected on, so their neighbours' counts and shares take in part of that weight.", "The empty d shell of Sr is projected on for the shares, and not for the counts.", "The d shell of Sr is wide enough to take in part of the neighbours' states, so its weight in the filled states can be too high.", "The remaining notes are on the crystal's structure and ground state.", "In our tests on ten oxides and oxychlorides of divalent Cu, the gap in r²SCAN with a U missed measured ones by 0.4 eV on average, and was from 1.0 too narrow to 0.4 too wide.", "r²SCAN+U can choose the wrong magnetic order, or give one to a crystal that really has none."], "caution": "The crystal's structure or ground state is in some doubt; see the notes after the results.", "values": {"filled_shells": {"Cu 3d": {"electrons_per_atom": 9.2, "centre_eV": -3.35, "lower_mark_eV": -5.6, "upper_mark_eV": -1.4}, "P 3p": {"electrons_per_atom": 1.0, "centre_eV": -5.09, "lower_mark_eV": -6.5, "upper_mark_eV": -2.5}, "O 2p": {"electrons_per_atom": 5.1, "centre_eV": -2.93, "lower_mark_eV": -6.4, "upper_mark_eV": -0.6}}, "shares_within_0.3_eV_of_the_valence_band_top_percent": {"O 2p": 84, "Cu 3d": 13, "Sr 4d": 1, "the rest": 2}, "shares_within_0.3_eV_of_the_conduction_band_bottom_percent": {"Cu 3d": 69, "O 2p": 24, "P 3p": 1, "the rest": 6}, "shares_of_the_highest_filled_state_percent": {"O 2p": 78, "Cu 3d": 20, "the rest": 2}, "shares_of_the_lowest_empty_state_percent": {"Cu 3d": 67, "O 2p": 25, "P 3p": 1, "the rest": 6}, "other_spins_edge_below_the_valence_band_top_eV": 0.13, "other_spins_edge_above_the_conduction_band_bottom_eV": 0.06, "top_and_bottom_have_opposite_spins": true}, "structure": {"cell": {"a": 9.234, "b": 4.944, "c": 17.363, "beta": 119.93}, "sites": [["Sr", "2a", 0, 0, 0], ["Sr", "4e", 0.3068, 0.0354, 0.2638], ["Cu", "2d", 0.5, 0, 0.5], ["Cu", "4e", 0.2037, 0.5315, 0.3788], ["P", "4e", 0.0313, 0.5225, 0.1633], ["P", "4e", 0.4389, 0.5107, 0.5874], ["O", "4e", 0.0205, 0.6705, 0.6438], ["O", "4e", 0.0916, 0.1323, 0.6091], ["O", "4e", 0.1393, 0.5742, 0.8513], ["O", "4e", 0.1719, 0.0185, 0.7622], ["O", "4e", 0.2693, 0.564, 0.5038], ["O", "4e", 0.4266, 0.191, 0.9187], ["O", "4e", 0.4356, 0.587, 0.6711], ["O", "4e", 0.4946, 0.2126, 0.5927]], "relaxed_in": "r²SCAN+U (U = 3 eV on Cu)", "starting_structure": "a calculated one from the Materials Project"}, "ground_state": {"method": "r²SCAN+U", "program": "our DFT code", "energy_above_hull_meV_per_atom": 0, "magnetic_order": "ferrimagnetic", "kind_of_order_is_decided_in_this_method": false}, "notes_on_the_results": {"notes": ["The remaining notes are on the crystal's structure and ground state.", "The magnetic order is undecided, since the lowest states are too close to rank with confidence.", "The electrons with a U may settle in several states, and this is the lowest that a search found in this cell."]}, "run_times": {"this_property": ["Our DFT code, r²SCAN+U single point with density of states, 2 runs (52 atoms, 45 k-points, 264-point k-mesh for the density of states, spin-polarised): 6.8 to 7.4 min each on 16 vCPUs (AMD EPYC).", "Of these, the runs added for the analysis of the shells (methods run: r²SCAN+U) used 2.0 vCPU-hours.", "Of these, the runs added for the analysis of the band edges (methods run: r²SCAN+U) used 1.8 vCPU-hours.", "A calculation may also rest on runs that weren't added for it."]}}